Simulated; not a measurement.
{"formula": "La3Au4In7", "space_group": "C2/m", "property": "electric field gradients and quadrupole couplings", "method": {"name": "r²SCAN", "program": "dft", "known_error": "These runs use's own PAW data, which differ from the ground state's."}, "notes": ["The gradients are for atoms at rest. Vzz is the tensor's principal value of largest size. A coupling is the size of eQVzz/h, for the isotope's tabulated quadrupole moment Q (Stone, IAEA, INDC(NDS)-0833, 2021). A site's number counts its element's sites in the structure's order.", "Spin–orbit coupling is left out, which can move the gradients at and beside Au and In. In our tests it moved some heavy elements' by next to nothing, and Bi's in Bi₂Se₃ by over half."], "caution": "Some of these results are doubtful; see the notes after them.", "structure": {"cell": {"a": 17.389, "b": 4.635, "c": 10.503, "beta": 126.32}, "sites": [["La", "2a", 0, 0, 0], ["La", "4i", 0.3121, 0, 0.3071], ["Au", "4i", 0.1292, 0, 0.8518], ["Au", "4i", 0.3475, 0, 0.7319], ["In", "2c", 0, 0, 0.5], ["In", "4i", 0.1616, 0, 0.4303], ["In", "4i", 0.3246, 0, 0.9671], ["In", "4i", 0.4972, 0, 0.7094]], "relaxed_in": "r²SCAN", "starting_structure": "a calculated one from the Alexandria database"}, "values": {"sites": {"La1": {"Vzz_1e21_V_per_m2": -3.48, "asymmetry": 0.57, "isotope": "139La", "quadrupole_coupling_size_MHz": 17.3, "highest_NQR_line_MHz": 3.59}, "La2": {"Vzz_1e21_V_per_m2": 6.84, "asymmetry": 0.83, "isotope": "139La", "quadrupole_coupling_size_MHz": 34.1, "highest_NQR_line_MHz": 6.76}, "Au1": {"Vzz_1e21_V_per_m2": 12.1, "asymmetry": 0.38, "Vzz_axis": "at 67° to its shortest bond (to In)", "isotope": "197Au", "quadrupole_coupling_size_MHz": 160, "highest_NQR_line_MHz": 81.9}, "Au2": {"Vzz_1e21_V_per_m2": 3.71, "asymmetry": 0.45, "Vzz_axis": "at 52° to its shortest bond (to In)", "isotope": "197Au", "quadrupole_coupling_size_MHz": 49.1, "highest_NQR_line_MHz": 25.4}, "In1": {"Vzz_1e21_V_per_m2": -9.14, "asymmetry": 0.57, "isotope": "115In", "quadrupole_coupling_size_MHz": 171, "highest_NQR_line_MHz": 27.7}, "In2": {"Vzz_1e21_V_per_m2": 12.3, "asymmetry": 0.95, "isotope": "115In", "quadrupole_coupling_size_MHz": 231, "highest_NQR_line_MHz": 35.5}, "In3": {"Vzz_1e21_V_per_m2": 2.97, "asymmetry": 0.19, "isotope": "115In", "quadrupole_coupling_size_MHz": 55.4, "highest_NQR_line_MHz": 9.2}, "In4": {"Vzz_1e21_V_per_m2": 6.45, "asymmetry": 0.79, "isotope": "115In", "quadrupole_coupling_size_MHz": 120, "highest_NQR_line_MHz": 19.0}}}, "ground_state": {"method": "r²SCAN", "program": "dft", "energy_above_hull_meV_per_atom": 0, "magnetic_order": "none"}, "notes_on_the_results": {"notes": ["At Au2, a coarser mesh of k-points changes the gradient by 7%.", "By Löwdin's projections in the DFT code, Au1's d orbitals hold 9.60 electrons, and dxy + dx²−y² − (dxz + dyz)/2 − dz² is −0.02, with z along the axis of Vzz; Au2's d orbitals hold 9.58 electrons, and dxy + dx²−y² − (dxz + dyz)/2 − dz² is −0.02, with z along the axis of Vzz. These counts move charge from anions to cations, so they compare only between sites with like neighbours, and to about 0.03 electron. A positive imbalance makes Vzz more positive, but uneven p orbitals, which aren't counted, often outweigh it.", "The gradient at Au1 and Au2 is less sure than the known error says. Those of linear gold(I) were 11 to 38% too small, and those of square-planar gold(III) up to 1.9 mm/s off, most of all where the measured one is near zero.", "At La1, La2, In1, In2, In3 and In4, a coarser mesh of k-points may change the gradient by up to a quarter, or by 0.04 × 10²¹ V/m² where it is small.", "Where the asymmetry is near 1, Vzz's sign and axis say little."]}, "run_times": {"this_property": ["r²SCAN single point with electric field gradients (14 atoms, 576 k-points): 72 s on 16 vCPUs (Intel Xeon).", "r²SCAN single point with electric field gradients on a coarser k-mesh as a check (14 atoms, 288 k-points): 54 s on 4 vCPUs (Intel Xeon).", "r²SCAN single point (14 atoms, 288 k-points): 29 s on 16 vCPUs (AMD EPYC).", "Together these used 31 vCPU-minutes."]}}